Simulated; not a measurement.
{"formula": "CsSnI3", "space_group": "Pnma", "property": "relaxed structure and ground state", "method": {"name": "r²SCAN+D3", "program": "dft", "in_general": "The crystal is relaxed with density functional theory in a plane-wave PAW code, using r²SCAN+D3, with spin. That is r²SCAN, a meta-GGA functional, with the D3(BJ) correction for dispersion forces. DFT starts from a learned potential's guess (PET-MAD or PET-OMat) where that lies near the starting structure, and from the starting structure too where the guess goes far. A few collinear magnetic orders are tried wherever a moment survives, and the relaxation keeps the starting symmetry unless such an order lowers it. All this is at 0 K, for perfectly ordered crystals, without zero-point energy, spin–orbit coupling or a Hubbard U. D3 adds an attraction between pairs of atoms, whose strength goes by their elements and their numbers of neighbours. It is used with Becke–Johnson damping and without its three-body term. D4 has one, but its pair terms differ too, since they depend on charges and have other fitted numbers. In the binding between layers, chains or molecules, that difference outweighed the triples in about half of 38 crystals that we compared. For some elements the pairs' strength can change abruptly with the number of neighbours, which put steps of up to 75 meV per atom in the energies of their measured crystals as we scaled the cells. Such steps turned up with Cr, Mn, Fe, Co, Ni, Ge, Mo, Tc, Ru, Pd, In, Sn, W, Re, Tl and Pb, though seldom with some of them.", "caveats": ["Spin–orbit coupling, which is left out, may narrow this gap. In our tests on 207 iodides, pooled over methods from PBE and r²SCAN to hybrids and G₀W₀, it took 0.2 eV off the gap in the median, and up to 0.5.", "Two forms have this group. This is the black perovskite, and the yellow form is calculated apart."]}, "notes": ["The dispersion term of r²SCAN+D3 can change abruptly with an atom's number of neighbours. As we scaled measured crystals' cells, this put steps of up to 6 meV per atom in the energies of some with Sn. We didn't check this crystal or its elements' references for such a step. One could make its cell and energy wrong."], "structure": {"cell": {"a": 8.826, "b": 12.352, "c": 8.452}, "sites": [["Cs", "4c", 0.0667, 0.25, 0.5231], ["Sn", "4a", 0, 0, 0], ["I", "4c", 0.0004, 0.25, 0.0623], ["I", "8d", 0.2012, 0.5313, 0.3026]], "relaxed_in": "r²SCAN+D3", "starting_structure": "a calculated one from the Materials Project", "before_relaxation": {"space_group": "Pnma", "cell": {"a": 8.678, "b": 12.624, "c": 8.73}, "sites": [["Cs", "4c", 0.005, 0.25, 0.4906], ["Sn", "4a", 0, 0, 0], ["I", "4c", 0.0004, 0.25, 0.0198], ["I", "8d", 0.2024, 0.5083, 0.2972]]}}, "values": {"volume_Å3_per_atom": 46.07, "density_g_per_cm3": 4.56, "formation_energy_eV_per_atom": -1.06, "band_gap_eV": 0.85, "least_direct_gap_eV": 0.85, "magnetic_order": "none"}, "notes_on_the_results": {"notes": ["Relaxed CsSnI₃: space group Pnma, 20 atoms in the primitive cell, 46.07 Å³ per atom, 4.56 g/cm³", "Neighbours: Cs has 9 I at 3.88 to 4.59 Å [1 more I at 5.05 Å]. Sn has 6 I (2 at 3.13 and 4 at 3.14 Å) [SnI₆ octahedron]. I1 has 2 Sn at 3.13 Å (161° apart) and 3 Cs (1 at 3.90, 1 at 3.94 and 1 at 4.59 Å). I2 has 2 Sn at 3.14 Å (153° apart) and 3 Cs (1 at 3.88, 1 at 4.12 and 1 at 4.13 Å).", "DFT ends in this structure both from the starting structure and from a learned potential's guess.", "Formation energy: −1.060 eV per atom, from bcc Cs (space group Im-3m), grey Sn (space group Fd-3m) and solid I₂ (space group Cmce).", "Magnetism: no moments survive from a start with parallel spins.", "Band gap (r²SCAN+D3): 0.85 eV, direct, at Γ. Spin–orbit coupling, which is left out, may narrow this gap. In our tests on 207 iodides, pooled over methods from PBE and r²SCAN to hybrids and G₀W₀, it took 0.2 eV off the gap in the median, and up to 0.5."]}, "run_times": {"this_calculation": ["r²SCAN+D3 single point, 2 runs (20 atoms, 18 k-points, spin-polarised): 2.9 to 3.1 min each on 4 vCPUs (Intel Xeon).", "r²SCAN+D3 relaxation, 3 runs (20 atoms): from 17 s (18 k-points, 6 steps) to 27 s (24 k-points, 6 steps) on 16 vCPUs (AMD EPYC), summing to 62 s.", "r²SCAN+D3 single point with band energies, 5 runs (20 atoms, 24 k-points): from 11 s (bands at 10 k-points) to 34 s (bands at 52 k-points) on 16 vCPUs (AMD EPYC), summing to 89 s.", "s-dftd3, D3 dispersion energies at several volumes (20 atoms): 2 s on 4 vCPUs (AMD EPYC).", "Together these used 64 vCPU-minutes."]}}